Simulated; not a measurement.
{"formula": "Ba2CdCl6", "space_group": "P2_1/c", "property": "refractive index and optical absorption", "method": {"name": "r²SCAN+rVV10 by independent particles, moved to HSE06's gap, without excitons, local fields, phonons or spin–orbit coupling", "program": "dft", "known_error": "In our tests on 54 crystals with direct gaps over 1.2 eV, it missed the refractive index measured below the gap by 3% on average, while Abbe numbers were about a quarter too high, and absorption near the edge was often only half the measured."}, "notes": ["The onsets rest on HSE06's gap, which is too narrow in such halides, and leave out excitons, which lower a real edge and so take back part of that error. In our tests on five, that gap lay from 1.5 eV under the measured edge of absorption to 0.3 above it.", "The remaining notes are on the crystal's structure and ground state.", "The gap of a halide in r²SCAN+rVV10 is typically 25 to 35% too narrow, by our tests."], "structure": {"cell": {"a": 6.513, "b": 8.124, "c": 11.405, "beta": 122.7}, "sites": [["Ba", "4e", 0.2893, 0.1084, 0.7399], ["Cd", "2a", 0, 0, 0], ["Cl", "4e", 0.1663, 0.0251, 0.2613], ["Cl", "4e", 0.2057, 0.7014, 0.0525], ["Cl", "4e", 0.3869, 0.1639, 0.0493]], "relaxed_in": "r²SCAN+rVV10", "starting_structure": "a calculated one from the Alexandria database"}, "values": {"refractive_index_at_long_wavelengths": 1.78, "electronic_permittivity": 3.18, "refractive_index_at_589_nm": 1.81, "refractive_index_at_589_nm_by_polarisation": {"at 12° from a": 1.79, "at 45° from c": 1.82, "along b": 1.82}, "birefringence_at_long_wavelengths": 0.024, "birefringence_at_589_nm": 0.026, "abbe_number": 42, "onset_of_direct_absorption_at_1_per_μm_eV": 5.88, "onset_above_band_gap_eV": 0.21, "onset_of_direct_absorption_at_10_per_μm_eV": 6.33, "direct_absorption_at_589_nm_per_μm": 0, "efficiency_of_an_ideal_solar_cell_0.5_μm_thick_by_direct_absorption_percent": 0.0}, "ground_state": {"method": "r²SCAN+rVV10", "program": "dft", "energy_above_hull_meV_per_atom": 12, "magnetic_order": "none"}, "notes_on_the_results": {"notes": ["Every transition is moved up by 0.79 eV, which makes the least direct gap 5.68 eV, as in HSE06. That is also its band gap.", "The transition across r²SCAN+rVV10's least direct gap, at Γ, is forbidden or nearly so: its Kane energy 2|p|²/m is under 0.01 eV. The first transition at that point whose mean Kane energy is 1 eV or more lies 0.16 eV higher.", "Some polarisation reaches 1 per μm at 5.84 eV, and at 6.05 eV all of them do, a spread of 0.21 eV. The first polarisation lies at 23° from a and the last at 54° from c, 89° apart.", "Up to 13 eV, the mean ε₂, smoothed by 0.1 eV, has peaks of 6.7 at 8.6 eV and 3.4 at 11.9 eV."]}, "run_times": {"this_property": ["HSE06 single point with band energies (18 atoms, 12 k-points, bands at 6 k-points): 15 s on 16 vCPUs (AMD EPYC).", "r²SCAN+rVV10 single point with independent-particle optics (18 atoms, 36 k-points, 192 bands, k·p interpolation between the k-points): 3.6 min on 4 vCPUs (Intel Xeon).", "r²SCAN+rVV10 single point with independent-particle optics (18 atoms, 36 k-points, 1 k-point for the optics, 70 empty bands): 17 s on 16 vCPUs (AMD EPYC).", "Together these used 23 vCPU-minutes."]}}